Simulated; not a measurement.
{"formula": "Pd5Ga2Sn", "space_group": "I4/mcm", "property": "Mössbauer parameters", "of": {"nucleus": "119Sn"}, "method": {"name": "r²SCAN", "program": "dft", "known_error": "In our tests its isomer shifts missed 27 measured ones by 0.12 mm/s on average, and its splittings were typically a quarter off, and too large for tin(II)."}, "notes": ["The parameters are for atoms at rest. Velocities are for the γ ray of 23.87 keV. The splitting has the sign of eQVzz, for the excited level's tabulated quadrupole moment Q of −132 mb (Stone, IAEA, INDC(NDS)-0833, 2021).", "The isomer shift is against CaSnO₃ or SnO₂, from the density at the nucleus by a straight line that is fitted to the measured shifts of 27 sites. How well it ranks similar crystals hasn't been tested.", "Spin–orbit coupling is left out, which can move the gradients at and beside Sn. In our tests it moved some heavy elements' by next to nothing, and Bi's in Bi₂Se₃ by over half."], "values": {"sites": {"Sn": {"isomer_shift_mm_per_s": 1.52, "quadrupole_splitting_mm_per_s": 0.28, "Vzz_1e21_V_per_m2": -3.34, "asymmetry": 0, "Vzz_axis": "along c (towards a neighbouring Pd)"}}}, "structure": {"cell": {"a": 6.785, "c": 10.837}, "sites": [["Pd", "4c", 0, 0, 0], ["Pd", "16l", 0.1536, 0.6536, 0.1499], ["Ga", "8h", 0.3556, 0.8556, 0], ["Sn", "4a", 0, 0, 0.25]], "relaxed_in": "r²SCAN", "starting_structure": "a calculated one from the Alexandria database"}, "ground_state": {"method": "r²SCAN", "program": "dft", "energy_above_hull_meV_per_atom": 44, "magnetic_order": "none"}, "notes_on_the_results": {"notes": ["By Löwdin's projections, Sn's valence shell holds 1.32 s and 2.68 p electrons, of which the p orbital along the axis of Vzz holds 0.89 electrons, and the two across it 0.89 each on average. These counts move charge from anions to cations, so they compare only between sites with like neighbours, and to about 0.03 electron. In our tests an imbalance of under 0.2 electron followed the gradient poorly. In a few test crystals an s electron was worth about +3.6 mm/s of shift, and a p electron −0.4."]}, "run_times": {"this_property": ["r²SCAN single point with electric field gradients (16 atoms, 800 k-points): 23 s on 16 vCPUs (Intel Xeon).", "r²SCAN single point with electric field gradients (16 atoms, 432 k-points): 45 s on 4 vCPUs (Intel Xeon).", "r²SCAN single point (16 atoms, 432 k-points): 71 s on 4 vCPUs (Intel Xeon).", "Together these used 14 vCPU-minutes."]}}